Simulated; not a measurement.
{"formula": "BiTaO4", "space_group": "Pnc2", "property": "large polarons", "method": {"name": "r²SCAN, by Fröhlich's model and Feynman's solution of it, from the band masses, the Born charges and the vibrations at Γ", "program": "dft", "known_error": "In our tests on six simple semiconductors and halides, the electrons' coupling lay within 20% of the value that follows from measurements in five (listed by Devreese, arXiv:cond-mat/0004497) and was half of it in CuCl (whose measured phonon we took from memory), and holes, edges of d or f bands and compounds of Pb, Bi or Po weren't tested."}, "notes": ["Spin–orbit coupling is left out. Where an edge is made of the levels of Bi or Ta, other than s levels, it can change that carrier's mass severalfold, and the other values change with the mass.", "Masses are in electron masses, at the polar phonons' energy from each band edge, and α is the Fröhlich coupling. The model leaves out short-range forces, which can trap a carrier whatever its α.", "Here k is in the reciprocal vectors of the cell that is given.", "The remaining notes are on the crystal's structure and ground state.", "With spin–orbit coupling a gap in r²SCAN is usually too narrow, so it needn't be nearer the real one than the gap without."], "caution": "The crystal's structure or ground state is in some doubt; see the notes after the results.", "values": {"electron_frohlich_coupling": null, "electron_polaron_binding_meV": null, "electron_polaron_mass_m_e": null, "hole_frohlich_coupling": 3.05, "hole_polaron_binding_meV": 196, "hole_polaron_mass_m_e": 3.6, "mean_longitudinal_polar_phonon_meV": 62}, "structure": {"cell": {"a": 5.431, "b": 5.301, "c": 5.718}, "sites": [["Bi", "2a", 0, 0, 0], ["Ta", "2b", 0.5, 0, 0.3983], ["O", "4c", 0.2023, 0.1644, 0.3031], ["O", "4c", 0.3573, 0.742, 0.1037]], "relaxed_in": "r²SCAN", "starting_structure": "a calculated one from the Alexandria database"}, "ground_state": {"method": "r²SCAN", "program": "dft", "energy_above_hull_meV_per_atom": 61, "magnetic_order": "none"}, "notes_on_the_results": {"notes": ["ε∞ is 5.48 and ε₀ is 44.5, and 1/ε∞ − 1/ε₀, as a mean over directions, is 0.158. The longitudinal polar modes that screen most lie between 24 and 92 meV. One mean stands for them only roughly.", "Electrons, at a point near k = (0.5, 0, 0.11): the conductivity mass is 1.5, and α uses ⟨√m⟩² = 1.4. Summed over the polar modes, α is 2.96, and with a mean phonon of 62 meV the length √(ħ/2mω) is 6.5 Å. The polaron is bound by 190 meV, and its mass is 2.9. With the band's anisotropy, the coupling adds to the polaron's mass, to first order, as α = 3.29 would in a round band. By direction and band, the masses run from about 0.94 to 4.0 or more, so one mass stands for them only roughly. None of these numbers for the electrons counts as a value, since in r²SCAN another valley at a point near k = (0.1, 0.41, 0.01), or a flat stretch of the band, lies within 0.05 eV of their edge, and the model leaves that out.", "Holes, at a point near k = (0.28, 0.32, 0.5): the conductivity mass is 1.8, and α uses ⟨√m⟩² = 1.5. Summed over the polar modes, α is 3.05, and with a mean phonon of 62 meV the length √(ħ/2mω) is 6.3 Å. The polaron is bound by 196 meV, and its mass is 3.6. Another valley at the zone-boundary point k = (0.5, 0, 0), 0.08 eV further from the gap, is left out.", "Each band within 0.12 eV of an edge is calculated out to 0.4 Å⁻¹ from it, and interpolated smoothly between the calculated directions. The conductivity mass is from the carriers' mean squared speed in those bands, by Boltzmann's weights. Their kT is set to two fifths of the phonons' energy, so that a parabolic band's current would be carried at that energy.", "For the coupling and the range of masses, a band is taken as a parabola in each direction, which understates α and the polaron's mass where it flattens further out. Where it doesn't reach the phonons' energy, the parabola is fitted where it comes nearest to that, and is rough. In the coupling, a split-off band counts by its Boltzmann factor at 300 K, or is left out if it's over 0.04 eV away and flat in some direction. A polaron's mass is the conductivity mass times the factor that Feynman's whole solution gives for the ellipsoid that best fits its band.", "The remaining notes are on the crystal's structure and ground state.", "The crystal lies 61 meV per atom above another structure of this formula, a measured one (COD 1532721) in space group Pnna.", "Without spin–orbit coupling, a wide gap in r²SCAN of an oxide of Bi is typically within about 10% of the measured edge of absorption."]}, "run_times": {"this_property": ["r²SCAN DFPT Γ-point phonons, permittivity and Born charges with their ground state (12 atoms, 54 k-points, further k-points of its own for the field's response): 21 s on 16 vCPUs (AMD EPYC).", "r²SCAN single point with band energies, 7 runs (12 atoms, 54 k-points): from 5 s (bands at 1 k-point) to 35 s (bands at 106 k-points) on 4 vCPUs (Intel Xeon), summing to 86 s.", "r²SCAN single point with band energies (12 atoms, 54 k-points, bands at 197 k-points): 8 s on 16 vCPUs (AMD EPYC).", "r²SCAN single point with band energies (12 atoms, 54 k-points, bands at 10 k-points): 25 s on 4 vCPUs (Intel Xeon).", "Together these used 15 vCPU-minutes."]}}